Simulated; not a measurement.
{"formula": "Ca2MgBi2", "space_group": "Cmc2_1", "property": "spin–orbit splittings at the band edges", "method": {"name": "r²SCAN with spin–orbit coupling", "program": "dft", "known_error": "In our tests on 11 semiconductors with no atom heavier than tellurium, r²SCAN's split-off energies were typically 5% under the measured ones (in Carrier and Wei, arXiv:cond-mat/0403409), while its gaps are usually too narrow, and its spin splittings have had only one test against measurement (Sakano et al., arXiv:1205.3005)."}, "notes": ["The bands, and so the gap, were made self-consistent with spin–orbit coupling, with no atom moved.", "Coordinates of k are in the reciprocal axes of the conventional cell.", "The remaining notes are on the crystal's structure and ground state.", "The ground state's two gaps alone don't show whether spin–orbit coupling has inverted the bands.", "Without spin–orbit coupling, the gap in r²SCAN+rVV10 of a compound of Pb, Bi or Po can be far wider than the real one, as it is in PbTe and Bi₂Te₃.", "With spin–orbit coupling a gap in r²SCAN+rVV10 is usually too narrow, unless the bands are inverted, so it needn't be nearer the real one than the gap without."], "caution": "Some of these results are doubtful; see the notes after them.", "values": {"r²SCAN_gap_without_the_coupling_eV": 0.62, "r²SCAN_gap_with_the_coupling_eV": 0.15, "valence_top_at": "near k = (0, 0.03, 0)", "conduction_bottom_at": "zone-boundary point k = (0, 1, 0)", "valence_spin_splitting_meV": 18, "valence_spin_splitting_coefficient_α_eV_Å": 0.82, "conduction_spin_splitting_meV": 0, "conduction_spin_splitting_coefficient_α_eV_Å": 0.18}, "structure": {"cell": {"a": 4.726, "b": 17.624, "c": 7.444}, "sites": [["Ca", "4a", 0, 0.023, 0], ["Ca", "4a", 0, 0.1982, 0.3198], ["Mg", "4a", 0, 0.401, 0.1697], ["Bi", "4a", 0, 0.178, 0.7752], ["Bi", "4a", 0, 0.433, 0.7798]], "relaxed_in": "r²SCAN+rVV10", "starting_structure": "a calculated one from the Open Quantum Materials Database"}, "ground_state": {"method": "r²SCAN+rVV10", "program": "dft", "energy_above_hull_meV_per_atom": 0, "magnetic_order": "none"}, "notes_on_the_results": {"notes": ["In so narrow a gap the coupling may have inverted the bands, which this calculation doesn't check.", "Without the coupling, the valence edge at Γ has three levels within 464 meV. With it, the second pair of levels there lies 238 meV lower than the first, and the third 1.32 eV lower. The closest fit to one threefold level has a split-off energy of 1.15 eV. That doesn't count as a value, since levels so far apart may be unrelated, and fit by chance.", "Without the coupling, the conduction edge isn't a threefold level that lies clear of the other bands, so it gets no split-off energy.", "Spins at the valence edge: the band's two branches lie 18 meV apart. The edge lies 0.012 Å⁻¹ from Γ, where time reversal makes them meet, and 4.7 meV higher than the band there. Near Γ they part by 2αk, with a linear coefficient α of 0.82 eV Å along [0 1 0], 0.28 along [1 0 0], and next to nothing at right angles to both. The spins keep mostly to one axis, along [1 0 0]. Their component along it makes up 98% of their squared length, with each direction of k weighted by its splitting squared. But the spin–orbit field that splits the branches keeps less to one axis than the spins do, since they follow it more fully along some axes than along others. The field's share, which is the largest α² over the sum of α² along α's three principal axes, is 90%, and counts as the overall share. Rashba's pattern makes up 36% of the spins' squared length, with the same weights.", "Spins at the conduction edge: the band's two branches lie within 1 meV of each other. Near the zone-boundary point k = (0, 1, 0) they part by 2αk, with a linear coefficient α of 0.18 eV Å along [1 0 0] and next to nothing across it. The spins keep mostly to one axis, along [0 1 0]. Their component along it makes up 100% of their squared length, with each direction of k weighted by its splitting squared. Rashba's pattern makes up 50% of the spins' squared length, with the same weights."]}, "run_times": {"this_property": ["r²SCAN single point, 2 runs (10 atoms): 10 s (36 k-points) and 19 s (144 k-points) on 4 vCPUs (AMD EPYC).", "r²SCAN single point with band energies (10 atoms, 120 k-points, bands at 102 k-points): 20 s on 16 vCPUs (AMD EPYC).", "r²SCAN single point with band energies, 2 runs (10 atoms, 120 k-points): 25 s (bands at 14 k-points) and 26 s (bands at 24 k-points) on 4 vCPUs (AMD EPYC).", "r²SCAN+SOC single point with band energies (10 atoms, 48 k-points, with a search for the band edges over many further k-points): 73 s on 16 vCPUs (AMD EPYC).", "Together these used 30 vCPU-minutes."]}}